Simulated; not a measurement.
{"formula": "YB12", "space_group": "Fm-3m", "property": "surface energy and work function", "of": {"face": "(1 1 0)", "terminations": ["5 B, with 5 B at 0.87 Å beneath it as cut", "YB2, with 5 B at 0.89 Å beneath it as cut"]}, "method": {"name": "r²SCAN on a slab", "program": "dft", "known_error": "In our r²SCAN tests, work functions were 0.2 eV too low on average and up to 0.7 (37 faces of 16 crystals), and five elements' mean surface energies within 21% of measurement; compounds' are untested."}, "notes": ["The surface stress is rough: in our test on one face of a metal, it went from 0.8 to 1.9 N/m with the mesh and the thickness.", "The slab's two sides differ, so its energy and stress are their means, and any pair of numbers is in the order of the terminations.", "The slab is bare and stoichiometric. A learned potential (PET-OMat) chose its cut and starting positions, from which r²SCAN relaxed it, with its middle held. A reconstruction may have been missed, and no other thickness was tried."], "structure": {"cell": {"a": 7.49}, "sites": [["Y", "4a", 0, 0, 0], ["B", "48i", 0.5, 0.1689, 0.1689]], "relaxed_in": "r²SCAN", "starting_structure": "a measured one from the Crystallography Open Database", "slab": {"atoms": 52, "thickness_A": 10.6, "surface_cell": {"a": 5.3, "b": 7.49, "gamma": 90.0}}}, "values": {"mean_surface_energy_J_per_m2": 2.98, "work_function_eV": [5.36, 3.42], "mean_tensile_surface_stress_averaged_over_directions_N_per_m": 1.9, "outer_atoms_move_out_from_slab_middle_A": [{"B": {"least": -0.4, "greatest": -0.06}}, {"Y": -0.06, "B": -0.32}]}, "measured": ["Measured on YB12 (Fm-3m): work function 4.6 eV.", "Measured on YB12 (Fm-3m): work function 4.59 eV (298 K)."], "ground_state": {"method": "r²SCAN", "program": "dft", "energy_above_hull_meV_per_atom": 0, "magnetic_order": "none"}, "notes_on_the_results": {"notes": ["Relaxing forms new B–B bonds of 1.77 Å in place of severed ones.", "The cut breaks 35.3 Y–B (2.78 Å) and 22.7 B–B (1.72 to 1.79 Å) bonds per nm², for the two new faces together.", "Another cut of this face gives 2.65 J/m²."]}, "run_times": {"this_property": ["The learned potential PET-OMat, first guess at the structure, which DFT may not use (13 atoms): 8 s on 4 vCPUs (AMD EPYC).", "The learned potential PET-OMat, screening and relaxations of candidate slabs, 3 runs (at most 112 atoms): from 93 s (1 face) to 4.3 min (7 faces) on 16 vCPUs (AMD EPYC), summing to 7.8 min.", "r²SCAN relaxation in a fixed cell, 4 runs (cell with vacuum): from 56 s (39 atoms, 49 k-points, 6 steps) to 6.0 min (104 atoms, 21 k-points, 8 steps) on 16 vCPUs (AMD EPYC), summing to 14 min.", "r²SCAN single point, 6 runs: from 18 s (39 atoms, 121 k-points, cell with vacuum) to 89 s (78 atoms, 64 k-points, cell with vacuum) on 16 vCPUs (AMD EPYC), summing to 4.6 min.", "r²SCAN single point, 2 runs (13 atoms): 28 s (1,815 k-points) and 59 s (2,200 k-points) on 4 vCPUs (AMD EPYC).", "Together these used 7.2 vCPU-hours.", "These runs were for 4 cuts of its faces together."]}}